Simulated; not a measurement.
{"formula": "CsI", "space_group": "Pm-3m", "property": "the volume at which its energy is least, and the bulk modulus", "method": {"name": "AFQMC on the volume, starting from the crystal as relaxed in r²SCAN+rVV10", "program": "Our DFT code; VASP 6.6.1", "by_quantity": ["bulk modulus: AFQMC, under hydrostatic pressure; in a supercell of 4 atoms, carried to the infinite crystal by the RPA", "volume: AFQMC; in a supercell of 4 atoms, carried to the infinite crystal by the RPA"], "in_general": "Auxiliary-field quantum Monte Carlo (AFQMC), without a constraint, in a supercell of up to 168 electrons, carried to the infinite crystal by Hartree–Fock and the random-phase approximation (RPA). It takes three volumes, without vibrations. For twelve simple crystals its volumes lay 0.9% above the measurements in Goldzak et al. (2022) on average, and r²SCAN's 1.2%. Its bulk moduli missed by 2% (at most 8%), and r²SCAN's by 3%. Our DFT code does the random walk, with harder atomic datasets than a ground state's, at their own cutoff. VASP gives Hartree–Fock and the RPA. Our own scripts choose the supercells, extrapolate in the basis and the k-mesh, and add the parts.", "caveats": ["Our DFT code calculated the energy by auxiliary-field quantum Monte Carlo (AFQMC) at 42.24, 46.68 and 51.59 Å³ per atom, in a supercell of 4 atoms at one k-point, with a basis made from PBEsol's orbitals. VASP carried it to the infinite crystal by the random-phase approximation (RPA) on Hartree–Fock orbitals.", "The errors are judged from the walk's noise, and from our tests on other crystals against measurements and in larger supercells."]}, "notes": ["Our DFT code calculated the energy by auxiliary-field quantum Monte Carlo (AFQMC) at 42.24, 46.68 and 51.59 Å³ per atom, in a supercell of 4 atoms at one k-point, with a basis made from PBEsol's orbitals. VASP carried it to the infinite crystal by the random-phase approximation (RPA) on Hartree–Fock orbitals.", "The errors are judged from the walk's noise, and from our tests on other crystals against measurements and in larger supercells. The curve's shape is r²SCAN+rVV10's: the volume takes only its slope from AFQMC, and the bulk modulus its curvature too."], "values": {"volume_by_AFQMC_in_Å³_per_atom": 46.08, "correction_by_AFQMC_to_the_volume_in_%": -1.3, "bulk_modulus_by_AFQMC_in_GPa": 14}, "structure": {"cell": {"a": 4.537}, "sites": [["Cs", "1a", 0, 0, 0], ["I", "1b", 0.5, 0.5, 0.5]], "relaxed_in": "r²SCAN+rVV10", "starting_structure": "a measured one from the Crystallography Open Database"}, "notes_on_the_results": {"notes": ["Volume by AFQMC: 46.08 ± 0.74 Å³ per atom, with the atoms at rest, which is 1.3% smaller than r²SCAN+rVV10's 46.68. That makes a = 4.517 ± 0.025 Å. The difference is no more than the error, so it doesn't settle which volume is the larger.", "Bulk modulus by AFQMC: 14 ± 2 GPa, at that volume. On the same path r²SCAN+rVV10 gives 14 GPa, at its own volume.", "From the smallest volume to the largest, AFQMC's energy changes by 7 meV per atom, and r²SCAN+rVV10's by −4. Of AFQMC's, Hartree–Fock gives −191, the RPA's correlation 164 and the walk 34.", "Found in the same way, and set against r²SCAN+rVV10's, the volume with Hartree–Fock alone is far over 5% larger, and with the RPA on Hartree–Fock orbitals it is about 3% larger."], "on_the_method": {"uncertainty_of_the_calculation": {"bulk modulus": "2.0 GPa", "volume": "0.74 Å³ per atom"}}}, "run_times": {"this_calculation": ["Our DFT code, PBEsol ground state (2 atoms, 3×3×3 k-mesh): 1 s on 4 vCPUs (Intel Xeon).", "Our DFT code, r²SCAN+rVV10 relaxation in a fixed cell, 3 runs (2 atoms, 500 k-points, 1 step): 4 to 10 s each on 4 vCPUs (Intel Xeon), summing to 19 s.", "Our DFT code, free-projection AFQMC energy with its PBEsol orbitals, 3 runs (4 atoms, 1 k-point, 32 correlated electrons, 104 orbitals): from 85 s (statistical error of 0.9 meV per atom) to 4.3 min (statistical error of 0.8 meV per atom) on 16 vCPUs (Intel Xeon), summing to 7.5 min."]}}